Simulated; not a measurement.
{"formula": "CdCO3", "space_group": "R-3c", "property": "relaxed structure and formation energy", "method": {"name": "r²SCAN", "program": "dft", "known_error": "On oxides and halides in our tests, it missed measured formation enthalpies by 0.07 eV per atom and volumes by 1% on average. Its competing phases and elements may have used one too. Put on one zero, their energies agreed within 0.13 meV per atom in nine of ten, but about one magnetic run in fifty ended in another state."}, "notes": ["A learned potential took the relaxation's first steps, and DFT finished it. No distortion of lower symmetry was looked for, except any that an order of spins or orbitals brings, so the crystal may be unstable against one.", "The hull is built from a list of measured and predicted phases of these elements, in the same method. Most of those were relaxed by a learned potential and then loosely by DFT, which in a few left the potential's cell as it was.", "The formation energy is relative to hcp Cd, graphite and O₂ molecules.", "The gap in r²SCAN is typically 20 to 30% too narrow, by our tests."], "structure": {"cell": {"a": 4.944, "c": 16.296}, "sites": [["Cd", "6b", 0, 0, 0], ["C", "6a", 0, 0, 0.25], ["O", "18e", 0.2601, 0, 0.25]], "relaxed_in": "r²SCAN", "before_relaxation": {"source": "a measured one from the Crystallography Open Database", "space_group": "R-3c", "cell": {"a": 4.92, "c": 16.298}, "sites": [["Cd", "6b", 0, 0, 0], ["C", "6a", 0, 0, 0.25], ["O", "18e", 0.2614, 0, 0.25]]}}, "values": {"formation_energy_eV_per_atom": -1.507, "energy_above_hull_meV_per_atom": 0, "cohesive_energy_eV_per_atom": 4.95, "band_gap_eV": 3.47, "gap_is_direct": false, "least_direct_gap_eV": 4.4, "density_g_per_cm3": 4.98, "volume_Å3_per_atom": 11.5, "magnetic_order": "none", "dimensions_of_bonding": 3, "is_polar": false, "nearest_neighbours_Å": {"C–O": 1.29, "Cd–O": 2.3}, "neighbours": {"Cd": "6 O at 2.30 Å [CdO₆ octahedron]", "C": "3 O at 1.29 Å", "O": "1 C at 1.29 Å and 2 Cd at 2.30 Å"}, "shortest_distances_of_other_pairs_Å": {"Cd–Cd": 3.94}, "lowest_mixture_of_other_formulas": [{"formula": "CO2", "space_group": "Pa-3", "share_of_atoms": 0.6, "formation_energy_eV_per_atom": -1.365, "structure_is_from": "the Materials Project"}, {"formula": "CdO", "space_group": "Fm-3m", "share_of_atoms": 0.4, "formation_energy_eV_per_atom": -1.257, "structure_is_from": "the Materials Project"}], "energy_above_that_mixture_meV_per_atom": -186}, "measured": ["Measured at an unlisted temperature: a = 4.920 Å and c = 16.298 Å (American Mineralogist 46, 1283, 1961; COD 9000100). The relaxed volume is 1.0% larger. In the measured cell, the relaxed fractional coordinates put every atom within 0.01 Å of its measured place.", "The measured enthalpy of formation is −1.559 eV per atom, at 298.15 K, from solubility measurements, taken here to be of the form with space group R-3c (assessed by Gamsjäger et al., Journal of Physical and Chemical Reference Data, 2011).", "The measured bulk modulus is 97 GPa, at room temperature, by x-ray diffraction under pressure (Zhang and Reeder, American Mineralogist, 1999).", "The measured standard entropy is 20.78 J/(K·mol of atoms), at 298.15 K, by adiabatic calorimetry (quoted by Archer, Journal of Physical and Chemical Reference Data, 1998).", "The measured refractive index is 1.605, for light polarised along c (quoted on the web site sshade.eu).", "The measured refractive index is 1.83, for light polarised in the basal plane (quoted on the web site sshade.eu).", "A measured enthalpy of formation is usually for about 298 K, and from the elements in their standard states. It includes zero-point motion and the heat that the compound and its elements take up from 0 K, which a calculated formation energy leaves out.", "Measured: density 5.0265 g/cm³ (otavite, X-ray).", "Measured: density 5.0265 g/cm³ (calcite type (otavite), 299 K, X-ray diffraction).", "Measured: density 5.024 g/cm³ (otavite, X-ray cell).", "Measured: formation enthalpy -747 kJ/mol, or -1.55 eV/atom (G0_1, 298 K).", "Measured: formation enthalpy -750.6 kJ/mol (otavite, 298 K).", "Measured: formation enthalpy -178.2 kcal/mol (298 K).", "Measured: volume 11.39 Å³/atom (diffraction)."], "notes_on_the_results": {"notes": ["Through its 6 O, Cd shares corners with 6 Cd (Cd–O–Cd 118°) and 6 C. Through its 3 O, C shares corners with 6 Cd.", "Learned potentials relaxed some other structures of this formula and put them higher, and DFT didn't calculate them. The nearest is in space group P2_1/c, and is estimated to lie about 630 meV per atom higher.", "The relaxed crystal is itself among the listed phases, one from the Materials Project, and the Materials Project or the COD lists a sample in its space group.", "No moments survive from a start with parallel spins.", "The band gap is indirect, from the zone-boundary point k = (0, 0.5, 1) to Γ. The least direct gap lies at Γ. Here k is in the reciprocal axes of the conventional cell."]}, "run_times": {"relaxation_and_ground_state": ["r²SCAN single point, 2 runs (10 atoms): 8 s (108 k-points, spin-polarised) and 9 s (432 k-points) on 4 vCPUs (AMD EPYC).", "r²SCAN relaxation (10 atoms, 108 k-points, 5 steps): 5 s on 4 vCPUs (AMD EPYC).", "r²SCAN single point with band energies, 3 runs (10 atoms, 108 k-points): from 4 s (bands at 19 k-points) to 9 s (bands at 90 k-points) on 4 vCPUs (AMD EPYC), summing to 19 s.", "Together these used 2.7 vCPU-minutes."]}}